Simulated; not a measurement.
{"formula": "Sc2Se3", "space_group": "C2/m", "property": "phonon spectrum", "method": {"name": "harmonic phonons by finite displacements in r²SCAN", "program": "The DFT code for the forces and phonopy 4.13 for the interpolation, with our own scripts for the force constants and sums", "known_error": "In our tests of r²SCAN on insulators without moments, the highest optical frequency at Γ, without any longitudinal shift, was typically 1.3% from the measured one (91 crystals) and the entropy at 298 K 1.2% (62), with nine in ten within about 6 and 4%, but one soft polar mode was 30% too low."}, "notes": ["The force constants are from frozen waves at 6 distinct wavevectors, on a superlattice that is at least 13 Å across.", "The LO–TO splitting is from Born charges and ε∞ found by perturbation theory with r²SCAN.", "The optical frequencies at Γ are without the shift of the longitudinal modes.", "The sums over the modes are given whether or not the crystal survives to each temperature, and leave out anharmonicity and thermal expansion.", "An instability between the calculated wavevectors could be missed, as could a weak one to a uniform strain.", "The Debye temperature is that of a Debye spectrum with the same mean frequency, and can lie far from the usual one, which rests on the sound waves.", "The dispersion's lines are in the reciprocal axes of the conventional cell, and run from Γ up to the wave that doubles the primitive cell. A point with * is interpolated, which is least sure for the lowest branches, and can make a real mode imaginary. At ζ = 0 the longitudinal modes have their shift for that direction.", "Wavevectors q are in the reciprocal axes of the conventional cell. After ≡ comes the shortest equivalent one."], "structure": {"cell": {"a": 6.67, "b": 11.542, "c": 6.666, "beta": 109.55}, "sites": [["Sc", "2a", 0, 0, 0], ["Sc", "2d", 0, 0.5, 0.5], ["Sc", "4g", 0, 0.3339, 0], ["Se", "4i", 0.2565, 0, 0.7514], ["Se", "8j", 0.2487, 0.3362, 0.7553]], "relaxed_in": "r²SCAN", "starting_structure": "a calculated one from the Alexandria database"}, "values": {"has_imaginary_modes": false, "highest_frequency_cm-1": 313, "optical_frequencies_at_gamma_cm-1": [98, 104, 115, 117, 120, 125, 133, 138, 144, 145, 153, 153, 159, 160, 170, 178, 186, 191, 192, 196, 202, 207, 233, 254, 254, 266, 304], "highest_longitudinal_frequency_at_gamma_cm-1": 312, "frequencies_at_zone_boundary_cm-1": {"q = (0, 0, 1/2)": [53, 53, 86, 99, 103, 108, 109, 119, 123, 127, 138, 139, 140, 150, 157, 160, 165, 176, 182, 184, 190, 196, 197, 207, 239, 251, 252, 267, 274, 313], "q = (1/2, 1/2, 1/2)": [58, 79, 86, 88, 91, 99, 104, 107, 126, 127, 132, 141, 145, 147, 150, 160, 166, 176, 176, 187, 190, 192, 197, 201, 210, 238, 261, 276, 281, 310], "q = (1, 0, 0) ≡ (0, 1, 0)": [58, 72, 83, 89, 93, 94, 105, 123, 125, 129, 139, 140, 143, 143, 148, 150, 166, 176, 179, 184, 190, 192, 195, 201, 212, 245, 252, 282, 297, 309], "q = (1, 0, 1/2) ≡ (0, 1, 1/2)": [59, 85, 88, 92, 93, 102, 102, 107, 119, 124, 141, 142, 147, 148, 155, 166, 168, 174, 182, 186, 191, 191, 199, 212, 214, 240, 263, 264, 278, 290], "q = (1/2, 1/2, 0)": [59, 77, 80, 85, 100, 106, 108, 123, 124, 130, 130, 142, 147, 149, 154, 158, 159, 173, 180, 191, 192, 197, 202, 209, 211, 236, 257, 283, 286, 293]}, "dispersion_cm-1": {"(ζ, 0, 0)": {"ζ = 0": [0, 0, 0, 100, 104, 115, 117, 120, 125, 133, 138, 144, 145, 153, 153, 160, 162, 178, 186, 186, 191, 196, 197, 202, 233, 245, 254, 266, 297, 307], "ζ = 1/2*": [64, 71, 85, 91, 93, 94, 116, 116, 122, 130, 132, 138, 148, 150, 154, 161, 164, 175, 187, 187, 192, 196, 200, 210, 215, 235, 244, 281, 284, 303], "ζ = 1": [58, 72, 83, 89, 93, 94, 105, 123, 125, 129, 139, 140, 143, 143, 148, 150, 166, 176, 179, 184, 190, 192, 195, 201, 212, 245, 252, 282, 297, 309]}, "(0, ζ, 0)": {"ζ = 0": [0, 0, 0, 98, 104, 116, 117, 120, 125, 133, 138, 144, 145, 153, 154, 159, 160, 170, 178, 191, 192, 195, 202, 207, 233, 254, 254, 257, 301, 304], "ζ = 1/2*": [37, 45, 65, 95, 97, 106, 112, 123, 124, 131, 134, 137, 141, 151, 151, 158, 164, 174, 177, 191, 191, 193, 202, 209, 210, 238, 272, 275, 299, 300], "ζ = 1": [58, 72, 83, 89, 93, 94, 105, 123, 125, 129, 139, 140, 143, 143, 148, 150, 166, 176, 179, 184, 190, 192, 195, 201, 212, 245, 252, 282, 297, 309]}, "(0, 0, ζ)": {"ζ = 0": [0, 0, 0, 98, 104, 115, 117, 121, 125, 133, 138, 144, 151, 153, 153, 159, 160, 178, 185, 186, 191, 196, 202, 207, 233, 254, 254, 266, 272, 312], "ζ = 1/4*": [36, 36, 58, 100, 101, 113, 113, 118, 126, 130, 137, 141, 143, 150, 157, 162, 168, 171, 187, 188, 188, 197, 200, 207, 233, 252, 254, 268, 273, 313], "ζ = 1/2": [53, 53, 86, 99, 103, 108, 109, 119, 123, 127, 138, 139, 140, 150, 157, 160, 165, 176, 182, 184, 190, 196, 197, 207, 239, 251, 252, 267, 274, 313]}}, "density_of_states": {"bin_width_cm-1": 20, "percent_of_modes": [0, 1, 2, 5, 10, 8, 12, 14, 9, 15, 6, 4, 3, 3, 6, 2]}, "mean_frequency_cm-1": 164, "mean_frequency_by_element_cm-1": {"Sc": 197, "Se": 142}, "debye_temperature_of_the_mean_frequency_K": 315, "widest_gap_cm-1": 0, "zero_point_energy_meV_per_atom": 30.5, "vibrational_free_energy_meV_per_atom": {"50 K": 30, "100 K": 26, "200 K": 8, "298 K": -22, "600 K": -157, "1000 K": -395}, "vibrational_entropy_J_per_K_mol_atoms": {"50 K": 3.1, "100 K": 11.1, "200 K": 24.5, "298 K": 33.6, "600 K": 50.5, "1000 K": 63.2}, "isochoric_heat_capacity_J_per_K_mol_atoms": {"50 K": 7.0, "100 K": 16.0, "200 K": 22.0, "298 K": 23.5, "600 K": 24.6, "1000 K": 24.8}, "isochoric_specific_heat_at_298_K_J_per_g_K": 0.36, "mean_on_site_force_constant_N_per_m": {"Sc": 115, "Se": 105}, "rms_displacement_along_one_axis_at_298_K_Å": {"Sc": 0.093, "Se": 0.088}, "rms_displacement_along_one_axis_at_0_K_Å": {"Sc": 0.048, "Se": 0.042}, "rms_displacement_by_axis_at_298_K_Å": {"Sc": {"a": 0.091, "b": 0.089, "c": 0.097}, "Se": {"a": 0.088, "b": 0.088, "c": 0.089}}}, "ground_state": {"method": "r²SCAN", "program": "dft", "energy_above_hull_meV_per_atom": 0, "magnetic_order": "none"}, "notes_on_the_results": {"notes": ["The zone's boundary is listed only where a wave doubles the cell. The softest mode there has 74% of its kinetic energy on Se and 26% on Sc, and moves the atoms mostly along b. Sc moves furthest.", "The spectrum has no gap wider than 6 cm⁻¹.", "The remaining notes are on the crystal's structure and ground state.", "At its size, the gap in r²SCAN is typically 20 to 40% too narrow, by our tests, and can be under half the real one."]}, "run_times": {"this_property": ["r²SCAN single point, 85 runs: from 20 s (10 atoms, 256 k-points) to 2.0 min (20 atoms, 128 k-points) on 16 vCPUs (AMD EPYC), summing to 88 min.", "r²SCAN DFPT permittivity and Born charges with their ground state (10 atoms, 4×4×4 k-mesh, 6×6×6 k-mesh for the density and further k-points of its own for the field's response): 83 s on 16 vCPUs (AMD EPYC).", "phonopy, phonon spectrum and thermal properties from given force constants (10 atoms): 3 s on 4 vCPUs (Intel Xeon).", "phonopy, phonon density of states from given force constants (10 atoms): 2 s on 4 vCPUs (Intel Xeon).", "phonopy, phonon dispersion from given force constants (10 atoms): 1 s on 4 vCPUs (Intel Xeon).", "Together these used 24 vCPU-hours."]}}